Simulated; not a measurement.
{"formula": "Sr2GaNbO6", "space_group": "I4/m", "property": "point defect", "of": {"defect": "F on O's site", "site": ["O", "8h", 0.2218, 0.2779, 0]}, "method": {"name": "HSE06 supercell at one k-point, with the atoms held where r²SCAN left them after a search in PBEsol, and corrected for its size", "program": "VASP 6.6.1, with our DFT code for the band gap and the permittivities, and pydefect 0.10.1 for the correction", "known_error": "Twenty donors' levels were 0.13 eV from measured ones on average, but the eight deeper than 0.1 eV were 0.3 off and the worst 1.2."}, "notes": ["Only the nearest neighbours are listed, so longer bonds may be left out.", "In such a compound of Nb, HSE06's gap may be too wide as well as too narrow, and the levels' depths err with it.", "The remaining notes are on the crystal's structure and ground state.", "In a wide-gap oxide of Ti, V, Nb, Ta, Mo or W, the gap in r²SCAN is typically 0 to 15% below the measured edge of absorption, by our tests."], "caution": "Some of these results are doubtful; see the notes after them.", "values": {"host_band_gap_eV": 4.96, "stable_charges": [1, 0], "further_charges_may_be_stable": true, "transition_levels": [{"charges": "+1/0", "above_valence_band_eV": 4.19, "below_conduction_band_eV": 0.76}]}, "structure": {"cell": {"a": 5.562, "c": 7.929}, "sites": [["Sr", "4d", 0, 0.5, 0.25], ["Ga", "2a", 0, 0, 0], ["Nb", "2b", 0, 0, 0.5], ["O", "4e", 0, 0, 0.2501], ["O", "8h", 0.2218, 0.2779, 0]], "relaxed_in": "r²SCAN", "starting_structure": "a calculated one from the Materials Cloud three-dimensional crystals database, as copied in the data set Massive Atomic Diversity"}, "ground_state": {"method": "r²SCAN", "program": "our DFT code", "energy_above_hull_meV_per_atom": 0, "magnetic_order": "none"}, "notes_on_the_results": {"notes": ["Charges from +1 to −1 were calculated, in a supercell of 60 atoms whose images lie 9.6 Å apart. There, at one mean-value k-point, away from Γ, VASP relaxed ten defect structures with PBEsol, and then, with r²SCAN, the best at each charge that the defect held. A relaxation stops, often at its first step in the second functional, once it is predicted to gain under 4 meV more in the first or 8 meV in the second, and that gain is counted. One that runs out of steps may have up to 50 meV left. The size correction (after Kumagai and Oba) uses a static permittivity of 28 to 31 by axis. Of two sites it is on the one that is lowest at a charge of +1, by 0.05 eV in PBEsol. Its other charges were started only there, and on another site its levels may differ.", "VASP then ran HSE06 on three of the defect's structures and on the perfect cell, with the atoms held. Those are the states that were stable in r²SCAN or might become so, and the hybrid hasn't tested any other charge. The valence-band top is the perfect cell's highest level, moved by r²SCAN's step from its k-point to the true top, and the gap of 5.0 eV is HSE06's by our DFT code.", "As the Fermi level rises through the gap, the defect's charge goes from +1 to 0. (+1/0) lies 4.19 eV above the valence-band top and 0.76 eV below the conduction-band bottom. No negative state was found to be stable in the gap (but no starting structure put a second electron into the first one's distortion).", "Counting from the valence-band top, the study from r²SCAN's energies, in the same gap, has (+1/0) at 4.00 eV. That study's energy at a charge of 0 isn't plain r²SCAN's, whose self-interaction tends to spread a carrier. The trapped electron's energy is taken from its orbital, as calculated in the same structure without that carrier.", "At a charge of +1, it has 1 Ga at 2.06 Å, 1 Nb at 2.19 Å and 2 Sr at 2.63 Å, where O had 1 Ga at 1.98 Å, 1 Nb at 1.98 Å and 2 Sr at 2.64 Å. At a charge of 0, with one unpaired electron and 83% of the atoms' spin on one Nb, it has 1 Ga at 2.04 Å, 1 Nb at 2.19 Å and 2 Sr at 2.59 Å, where O had 1 Ga at 1.98 Å, 1 Nb at 1.98 Å and 2 Sr at 2.64 Å.", "With self-interaction taken out, the study in r²SCAN traps an electron 0.96 eV from the conduction-band bottom, at a charge of 0. Methods can differ by half an eV or more on such a carrier, even on one structure.", "At a charge of −1 the extra electrons spread widely from each of the search's usual starting structures that settled in PBEsol, whose conduction band lies too low. A DX centre isn't ruled out."]}, "run_times": {"this_property": ["Our DFT code, r²SCAN single point (10 atoms, 4×4×4 k-mesh): 7 s on 4 vCPUs (AMD EPYC).", "Our DFT code, HSE06 single point with band energies (10 atoms, 4×4×4 k-mesh, bands at 4 k-points): 27 s on 16 vCPUs (AMD EPYC).", "Our DFT code, r²SCAN single point with band energies (10 atoms, 6×6×6 k-mesh, bands at 4 k-points): 10 s on 4 vCPUs (AMD EPYC).", "Our DFT code, r²SCAN DFPT Γ-point phonons, permittivity and Born charges with their ground state (10 atoms, 4×4×4 k-mesh, further k-points of its own for the field's response): 14 s on 16 vCPUs (AMD EPYC).", "pydefect, finite-size charge corrections, 13 runs: 2 s each on 4 vCPUs (AMD EPYC), summing to 26 s.", "Its runs, timed or not, include those on the perfect crystal, and the semilocal search for the defect's structures."]}}